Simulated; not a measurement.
{"formula": "Fe5Ti3O12", "space_group": "P1", "property": "orbital make-up of the electronic states", "method": {"name": "r²SCAN+U (U = 2.5 eV on Fe and 1.4 eV on Ti), with Löwdin's projections of the states", "program": "our DFT code", "known_error": "In our tests on eleven compounds of Cr to Ni, VASP's U, which acts on other orbitals than our DFT code's, gave the d states 1 to 9 points more of the valence edge, in one made the lowest empty state another band's, and moved the d states' centre up by up to 0.4 eV and the anion's p down by up to 0.6 in the five where those were compared, while another choice of orbitals often changes a share by 10 to 60% of itself."}, "notes": ["Our DFT code projects the states on free atoms' orbitals, made orthogonal by Löwdin's method, and our own script averages over energy, so counts and shares are approximate.", "A shell's centre is the mean energy of the middle 80% of its filled states, over all its element's atoms, and its marks are the means around their 10% and 90% points. Its count includes its share of the bonds, so a formally empty shell has one too.", "What a shell has below the lowest energy that is counted, as in the 2s bands of N, O and F, is left out, so its count can be short.", "Energies are from the valence-band top, and states are counted down to −12 eV. A shell may have gaps between its marks, so its centre is a mean and needn't be a level. Weight in a distant band can pull a mark far out, and the centre too.", "The U lowers the filled states of the shell that it acts on and raises the empty ones, so these figures depend on its size.", "The shares of the highest filled and the lowest empty state are means over any states that are degenerate with them. Those within 0.3 eV can differ, since a flatter band nearby can outweigh that state.", "The rest of the states lies in shells that aren't named, such as most elements' outer s, or in no orbital, as between the atoms. Most metals' empty p shells aren't projected on, so their neighbours' counts and shares take in part of that weight.", "The remaining notes are on the crystal's structure and ground state.", "In our tests on oxides, the gap in r²SCAN with a U missed measured ones by 0.5 eV on average, and was about as often too wide as too narrow.", "r²SCAN+U can choose the wrong magnetic order, or give one to a crystal that really has none."], "caution": "The crystal's structure or ground state is in some doubt; see the notes after the results.", "structure": {"cell": {"a": 5.121, "b": 5.524, "c": 7.417, "alpha": 95.29, "beta": 90.18, "gamma": 89.54}, "sites": [["Fe", "1a", 0, 0, 0], ["Fe", "1a", 0.0013, 0.4244, 0.7967], ["Fe", "1a", 0.4942, 0.9341, 0.793], ["Fe", "1a", 0.5083, 0.9346, 0.2874], ["Fe", "1a", 1.0075, 0.428, 0.2918], ["Ti", "1a", 0.0013, 1, 0.4963], ["Ti", "1a", 0.4987, 0.5107, 0.0043], ["Ti", "1a", 0.5003, 0.5025, 0.5018], ["O", "1a", 0.1258, 0.0639, 0.2487], ["O", "1a", 0.1806, 0.3655, 0.5583], ["O", "1a", 0.1874, 0.7097, 0.906], ["O", "1a", 0.3008, 0.239, 0.914], ["O", "1a", 0.3324, 0.8609, 0.5444], ["O", "1a", 0.3805, 0.552, 0.2417], ["O", "1a", 0.6492, 0.5511, 0.7371], ["O", "1a", 0.6566, 0.8599, 0.0412], ["O", "1a", 0.6926, 0.2327, 0.4205], ["O", "1a", 0.8181, 0.7237, 0.4173], ["O", "1a", 0.8234, 0.365, 0.0385], ["O", "1a", 0.8761, 0.0647, 0.7359]], "relaxed_in": "r²SCAN+U (U = 2.5 eV on Fe and 1.4 eV on Ti)", "starting_structure": "a calculated one from the Materials Project"}, "values": {"filled_shells": {"Fe 3d": {"electrons_per_atom": 6.0, "centre_eV": -4.89, "lower_mark_eV": -8.0, "upper_mark_eV": -1.0}, "Ti 3d": {"electrons_per_atom": 1.9, "centre_eV": -4.97, "lower_mark_eV": -6.7, "upper_mark_eV": -2.4}, "O 2p": {"electrons_per_atom": 5.1, "centre_eV": -4.36, "lower_mark_eV": -6.6, "upper_mark_eV": -2.2}}, "shares_within_0.3_eV_of_the_valence_band_top_percent": {"Fe 3d": 83, "O 2p": 11, "Ti 3d": 4, "the rest": 1}, "shares_within_0.3_eV_of_the_conduction_band_bottom_percent": {"Fe 3d": 79, "Ti 3d": 12, "O 2p": 7, "the rest": 2}, "shares_of_the_highest_filled_state_percent": {"Fe 3d": 80, "O 2p": 15, "Ti 3d": 4, "the rest": 1}, "shares_of_the_lowest_empty_state_percent": {"Fe 3d": 83, "Ti 3d": 10, "O 2p": 5, "the rest": 2}, "other_spins_edge_below_the_valence_band_top_eV": 0.04, "other_spins_edge_above_the_conduction_band_bottom_eV": 0.0, "top_and_bottom_have_opposite_spins": true}, "ground_state": {"method": "r²SCAN+U", "program": "our DFT code", "energy_above_hull_meV_per_atom": 28, "magnetic_order": "ferrimagnetic"}, "notes_on_the_results": {"notes": ["The remaining notes are on the crystal's structure and ground state.", "The electrons with a U may settle in several states, and this is the lowest that a search found in this cell."]}, "run_times": {"this_property": ["Our DFT code, r²SCAN+U single point with density of states (20 atoms, 100 k-points, 880-point k-mesh for the density of states, spin-polarised): 5.7 min on 16 vCPUs (AMD EPYC)."]}}